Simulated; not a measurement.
{"formula": "C4H10N2O10Zn", "space_group": "C2/c", "property": "lattice thermal conductivity", "of": {"temperature_K": 600}, "method": {"name": "the phonons' Boltzmann equation with three-phonon, four-phonon and isotope scattering, and wave-like tunnelling between branches, on forces from r²SCAN+rVV10", "program": "The DFT code, phono3py 4.13 and FourPhonon 1.3, with our own scripts for the force constants", "known_error": "In our tests near 300 K, some in PBEsol, crystals that were too anharmonic for this method or had imaginary modes came out at 0.3 to 4 times the measured value."}, "notes": ["An element's sites are numbered in the order in which the structure lists them.", "Wavevectors q are in the reciprocal axes of the conventional cell.", "The remaining notes are on the crystal's structure and ground state.", "The gap in r²SCAN+rVV10 is typically 20 to 30% too narrow, by our tests."], "caution": "Some of these results are doubtful; see the notes after them.", "values": {"conductivity_W_per_m_K": null}, "structure": {"cell": {"a": 13.507, "b": 7.086, "c": 9.852, "beta": 91.21}, "sites": [["N", "8f", 0.1539, 0.0829, 0.2736], ["H", "8f", 0.0295, 0.3759, 0.1209], ["H", "8f", 0.0617, 0.172, 0.4865], ["H", "8f", 0.1621, 0.2599, 0.9862], ["H", "8f", 0.174, 0.3561, 0.7622], ["H", "8f", 0.1711, 0.5117, 0.9788], ["Zn", "4e", 0, 0.8125, 0.25], ["C", "8f", 0.0238, 0.4031, 0.0116], ["C", "8f", 0.1259, 0.3893, 0.9512], ["O", "8f", 0.0392, 0.2658, 0.5526], ["O", "8f", 0.0807, 0.0311, 0.3474], ["O", "8f", 0.1107, 0.3827, 0.8062], ["O", "8f", 0.1574, 0.0241, 0.1563], ["O", "8f", 0.2176, 0.1885, 0.3252]], "relaxed_in": "r²SCAN+rVV10", "starting_structure": "a measured one from the Crystallography Open Database"}, "ground_state": {"method": "r²SCAN+rVV10", "program": "dft", "energy_above_hull_meV_per_atom": 477, "magnetic_order": "none"}, "notes_on_the_results": {"notes": ["The conductivity isn't settled, since the calculation gives its phonons a mean width of 45.1% of their frequencies, counting none as over 100%, which is too wide for the method, whose limit is 8%. That width may be the method's error, since the crystal has stiff bonds, with phonons up to 3397 cm⁻¹, and where such bonds swing, as in a molecular ion, this method can overstate four-phonon scattering. Without four-phonon scattering, whose calculated rates are unsure once they are so high, the mean width would be 7.9%. The fitted force constants give no imaginary phonon.", "Much of the heat would pass by tunnelling between modes, which this method overestimates in a crystal of weakly bound layers, chains or molecules. The solution itself came to 2.58 W/(m K), as a mean over directions. That and the figures below may be far off, and count as no values. In our tests, crystals that were too anharmonic mostly came out at 0.4 to 0.9 times their measured conductivities, but CuI at 4 times. The force constants were fitted to the forces in 70 randomly displaced supercells, with Born charges found by perturbation theory with r²SCAN.", "By direction, the solution came to 2.42 W/(m K) along a, 2.33 along b and 2.99 along c, and its principal values are 2.33, 2.34 and 3.07. The lowest lies along b. The lowest isn't settled, since much of it is tunnelling between modes, which this method overestimates across weakly bound layers or chains. The middle principal value, 2.34, may be too high, since 99% of it is tunnelling between modes, which this method overestimates across weakly bound chains or molecules.", "The heat capacity is 3.13 MJ/(m³ K). In displacements as large as classical thermal motion's, the cubic forces are 18% of the harmonic ones. The strongest bonds set that figure, which says little of a loosely held atom. Over all the modes, most of which carry little heat, the phonons' widths are on average 45.1% of their frequencies, and would be 7.9% without four-phonon scattering. Four-phonon collisions make 68% of the scattering of those that carry the heat.", "Half of the heat is carried by phonons below 38 cm⁻¹, and nine tenths below 429, in a spectrum that reaches 3397 and whose widest gap runs from 1529 to 3034. Half is carried by free paths of over 0.34 nm, in modes that hold 0.42% of the heat capacity. Half is carried by phonons that are faster than 1.8 km/s, and half by those that live longer than 0.24 ps. These medians follow whichever modes still carry the heat, so more scattering can raise them.", "By frequency, in steps of 100 cm⁻¹ from zero, the shares of the heat are 68, 10, 10, 1, 1, 0, 2, 1, 1 and 1%, with 5% above 1000. By branch, counted from the lowest at each wavevector, the first 6 carry 20, 30, 11, 2, 0 and 0%, and the other 156 together 38%.", "These are the 8 modes with the largest shares of the heat on this mesh of 90 wavevectors, each with its number of equivalent wavevectors, its frequency, speed and lifetime, and their joint share: branch 2 at q = (0, 1/5, 0), ×2, 25 cm⁻¹, 2.5 km/s, 1.5 ps, 10.1%; branch 2 at q = (1/3, 0, 0), ×2, 17 cm⁻¹, 2.0 km/s, 2.3 ps, 8.7%; branch 3 at q = (1/3, 0, 0), ×2, 38 cm⁻¹, 4.7 km/s, 0.31 ps, 6.0%; branch 1 at q = (0, 1/5, 0), ×2, 18 cm⁻¹, 1.8 km/s, 1.4 ps, 5.2%; branch 1 at q = (1/3, 0, 0), ×2, 15 cm⁻¹, 1.8 km/s, 1.1 ps, 3.3%; branch 1 at q = (1/3, 0, 1/3), ×2, 25 cm⁻¹, 1.8 km/s, 0.80 ps, 2.8%; branch 2 at q = (1/3, 1/5, 0), ×4, 28 cm⁻¹, 1.9 km/s, 0.39 ps, 2.5%; branch 1 at q = (0, 0, 1/3), ×2, 22 cm⁻¹, 2.0 km/s, 0.39 ps, 2.1%. The modes nearest Γ also stand for the longer waves that the mesh misses, so their shares, and those of the lowest frequencies, depend on the mesh. The four-phonon rates are sampled at random, so the lifetime and share of a mode that is scattered mostly that way can be far off.", "It would be 8% higher without four-phonon scattering, the same with one isotope of each element, and the same by relaxation times. Tunnelling between modes gives 99% of it, or 2.5 W/(m K), which is left out of the shares of the heat above. In grains of 100 nm, whose walls scatter every phonon, it is 2.58 W/(m K), or 100% as much. That includes 2.5 W/(m K) of tunnelling, which was calculated again with the walls' scattering added to the modes' widths. Of the heat in those grains, tunnelling aside, half is carried below 38 cm⁻¹ and nine tenths below 435, and the lowest three branches carry 59%. Tunnelling isn't calculated again for the mean values without four-phonon scattering and with one isotope of each element, but is held at 2.5 W/(m K).", "By the fitted force constants, the lowest optical mode at Γ is 48 cm⁻¹, with 54% of its kinetic energy on O (15% on O4 and 14% on O5) and 33% on Zn; and the lowest mode of the waves that double the cell, at q = (0, 0, 1/2), is 30 cm⁻¹, with 53% of its kinetic energy on O (14% on O2 and 11% on O4), 22% on Zn and 13% on C. Under 40 cm⁻¹ the fit can be off by tens of cm⁻¹, and can hide a weak instability. A mode can be low because its atoms are heavy, so these shares needn't show which atom is held most loosely.", "At 600 K its phonons are strongly damped. Heat then also shifts their frequencies, which is left out, and can change the value by a third or more. The widths and the four-phonon share may be too high, and the conductivity too low, since the crystal has stiff bonds, with phonons up to 3397 cm⁻¹, and where such bonds swing, as in a molecular ion, this method can overstate four-phonon scattering. Hydrogen's zero-point motion is large, and its effect on the force constants is left out. In our test, r²SCAN gave LiH 1.5 times its measured conductivity, and NaH 3 times a pressed pellet's.", "A separate calculation of its harmonic spectrum, by frozen waves, found no imaginary mode at its own wavevectors."]}, "run_times": {"this_property": ["Drawing of randomly displaced supercells: 11 s on 4 vCPUs (Intel Xeon).", "r²SCAN+rVV10 single point, 74 runs: from 5 s (162 atoms, 1 k-point) to 57 s (270 atoms, 4 k-points) on 16 vCPUs, summing to 20 min.", "r²SCAN DFPT permittivity and Born charges with their ground state (54 atoms, 24 k-points, further k-points of its own for the field's response): 16 s on 16 vCPUs (Intel Xeon).", "phono3py and FourPhonon, phonon Boltzmann transport with three-phonon scattering and randomly sampled four-phonon processes, after a fit of force constants to given forces (54 atoms, 90 three-phonon q-points): 34 min on 16 vCPUs (AMD EPYC).", "Together these used 15 vCPU-hours."]}}